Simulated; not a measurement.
{"formula": "FeRh6Cu", "space_group": "P4/mmm", "property": "orbital make-up of the electronic states", "method": {"name": "r²SCAN, with Löwdin's projections of the states", "program": "our DFT code", "known_error": "In our tests on 61 crystals, our DFT code and VASP agreed within 0.05 eV on a centre and 1 point on a share nine times in ten, but another choice of orbitals often changes a share by 10 to 60% of itself, and typically moves a centre by 0.1 eV, or by 0.3 for an early metal's d and 0.7 for a metal's p."}, "notes": ["Our DFT code projects the states on free atoms' orbitals, made orthogonal by Löwdin's method, and our own script averages over energy, so counts and shares are approximate.", "A shell's centre is the mean energy of the middle 80% of its filled states, over all its element's atoms, and its marks are the means around their 10% and 90% points. Its count includes its share of the bonds, so a formally empty shell has one too.", "Energies are from the Fermi level, and states are counted down to −12 eV. A shell may have gaps between its marks, so its centre is a mean and needn't be a level. Weight in a distant band can pull a mark far out, and the centre too.", "Densities of states are of both spins, and are converged to about 5%, except beside narrow peaks and in dips. Those at the Fermi level are averaged over about 0.1 eV, so beside a steep edge they take in its tail.", "The rest of the states lies in shells that aren't named, such as most elements' outer s, or in no orbital, as between the atoms. Most metals' empty p shells aren't projected on, so their neighbours' counts and shares take in part of that weight.", "The remaining notes are on the crystal's structure and ground state.", "r²SCAN puts the magnetic metals Cr, Fe and Co too low in energy beside many of their compounds, so one that has been made can seem unstable, most of all where that element is among its competing phases.", "r²SCAN can give a metal moments that are too large, or that the real one lacks, and can choose the wrong order."], "structure": {"cell": {"a": 3.773, "c": 7.533}, "sites": [["Fe", "1a", 0, 0, 0], ["Rh", "1c", 0.5, 0.5, 0], ["Rh", "1d", 0.5, 0.5, 0.5], ["Rh", "4i", 0, 0.5, 0.2493], ["Cu", "1b", 0, 0, 0.5]], "relaxed_in": "r²SCAN", "starting_structure": "a calculated one from the Alexandria database"}, "values": {"filled_shells": {"Fe 3d": {"electrons_per_atom": 6.4, "centre_eV": -3.54, "lower_mark_eV": -5.4, "upper_mark_eV": -0.9}, "Rh 4d": {"electrons_per_atom": 8.3, "centre_eV": -2.8, "lower_mark_eV": -5.2, "upper_mark_eV": -0.5}, "Cu 3d": {"electrons_per_atom": 9.7, "centre_eV": -2.72, "lower_mark_eV": -4.4, "upper_mark_eV": -1.1}}, "states_at_the_fermi_level_per_eV_per_atom": 1.0, "mean_states_per_eV_per_atom_in_ranges_from_the_fermi_level": {"−1.5 to 0 eV": 1.48, "−0.3 to 0 eV": 1.13, "0 to 0.3 eV": 0.85, "0 to 1.5 eV": 0.86}, "shares_at_the_fermi_level_percent": {"Rh 4d": 82, "Fe 3d": 5, "Cu 3d": 4, "the rest": 9}, "states_at_the_fermi_level_per_eV_per_atom_of_its_element": {"Fe 3d": 0.36, "Rh 4d": 1.1, "Cu 3d": 0.35}}, "ground_state": {"method": "r²SCAN", "program": "our DFT code", "energy_above_hull_meV_per_atom": 51, "magnetic_order": "ferromagnetic"}, "notes_on_the_results": {"notes": ["Within 1.5 eV of the Fermi level the density of states, per eV and atom and averaged over about 0.1 eV, is highest (2.14) at −0.65 eV. Within 1.5 eV of the Fermi level it is lowest (0.75) at +1.05 eV."]}, "run_times": {"this_property": ["Our DFT code, r²SCAN single point with density of states (8 atoms, 500 k-points, 2,601-point k-mesh for the density of states, spin-polarised): 37 s on 16 vCPUs (AMD EPYC)."]}}